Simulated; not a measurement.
{"formula": "Cu3VO4", "space_group": "I-42m", "property": "Pockels effect", "method": {"name": "r²SCAN perturbation theory for χ⁽²⁾, the Raman tensors, the Born charges and the vibrations at Γ, in a clamped cell at 0 K and at low optical frequency", "program": "The DFT code, with our own scripts for combining those by Veithen, Gonze and Ghosez's formula", "known_error": "The error of these figures isn't known, since our tests against measurement counted no such run."}, "notes": ["The remaining notes are on the crystal's structure and ground state.", "A real form can lie above another if it is made at high pressure or temperature. DFT can also misrank two forms, as r²SCAN puts rutile above anatase, and hcp Co above bcc.", "r²SCAN binds monovalent Cu in oxides too weakly against divalent Cu and the metal, by about 0.1 eV for each Cu atom in our test against measurement. So it makes Cu₂O unstable against CuO and Cu, though the real one is stable.", "r²SCAN puts Cu's and Ag's filled d levels too high, so such a compound's gap is typically 0.8 to 1.5 eV too narrow, and can close."], "caution": "Some of these results are doubtful; see the notes after them.", "values": {"largest_r_pm_per_V": null, "largest_n3r_pm_per_V": null, "largest_n3r_over_the_permittivity_along_the_field_pm_per_V": null}, "structure": {"cell": {"a": 4.534, "c": 8.929}, "sites": [["Cu", "2a", 0, 0, 0], ["Cu", "4d", 0, 0.5, 0.25], ["V", "2b", 0, 0, 0.5], ["O", "8i", 0.2242, 0.2242, 0.3866]], "relaxed_in": "r²SCAN", "starting_structure": "a calculated one from the Materials Project"}, "ground_state": {"method": "r²SCAN", "program": "dft", "energy_above_hull_meV_per_atom": 53, "magnetic_order": "none"}, "notes_on_the_results": {"notes": ["This run failed a check, so its figures are only in these notes, as calculated, and aren't given as values. In r²SCAN the least direct gap is only 0.55 eV, which is too small for us to rely on a response of third order.", "No r is given. A vibration at Γ is imaginary, at 53i cm⁻¹, so in r²SCAN the crystal would distort, unless zero-point motion or heat holds it. The ions' response is given only at a minimum. That vibration's kinetic energy is 79% Cu and 13% V. Moving the atoms along the vibration at 53i cm⁻¹ would lower the space group to Fmm2.", "The electrons' response keeps r²SCAN's own gap, which is about 0.4 eV on its k-mesh, though a mesh can miss the band edges. Their part of r doesn't rest on the vibrations, and in its own best directions reaches 1.91 pm/V. Their refractive index at low frequency is 3.142 for light polarised across c and 3.225 along it.", "The k-points, the basis and the real-space grids leave an error of up to about 6% of the largest entry of χ⁽²⁾. That is the program's own bound, whose part from the k-points was 2 to 25 times the true error in our tests. Where copper's 3d shell is filled, it lies too high in r²SCAN, which tends to make the gap far too narrow, so the electrons' response may be several times too large.", "The remaining notes are on the crystal's structure and ground state.", "Another structure of this formula, one built by analogy with a form of Ag₃VO₄, in space group C2/c, lies 24 meV per atom below the crystal."]}, "run_times": {"this_property": ["r²SCAN DFPT Raman tensors and χ⁽²⁾ with their ground state (8 atoms, 5×5×5 k-mesh, 6×6×6 k-mesh for the field's response in a reduced basis): 7.4 min on 16 vCPUs (Intel Xeon).", "r²SCAN DFPT Γ-point phonons, permittivity and Born charges with their ground state (8 atoms, 432 k-points, 576-point k-mesh for the field's response in a reduced basis): 9.9 min on 16 vCPUs (Intel Xeon).", "Together these used 4.6 vCPU-hours."]}}